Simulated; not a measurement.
{"formula": "Sc3Ir2Zn", "space_group": "P4/mmm", "property": "Bader charges", "method": {"name": "r²SCAN, with Bader's analysis of the density", "program": "our DFT code", "known_error": "In our tests on over 100 crystals, our DFT code's and VASP's mean charges of an element differed by 0.01 e in the median, and by about 0.3 e at most, in perchlorates, where our DFT code's match a calculation with all the electrons."}, "notes": ["Sites are numbered by element in the order of the structure's list, and are given only where an element's atoms differ by 0.05 e or more.", "A Bader charge is not an oxidation state: in a salt it's usually smaller, and in an alloy it also counts how the atoms share the space.", "Our own script averages the atoms' charges, and gives any maximum of the density on a bond between two like atoms of a non-metal or metalloid to those atoms.", "Electrons between the atoms, as in an electride, count as an atom's unless the density has a maximum there.", "The values leave out spin–orbit coupling."], "structure": {"cell": {"a": 3.197, "c": 10.087}, "sites": [["Sc", "1a", 0, 0, 0], ["Sc", "2g", 0, 0, 0.323], ["Ir", "2h", 0.5, 0.5, 0.1646], ["Zn", "1d", 0.5, 0.5, 0.5]], "relaxed_in": "r²SCAN", "starting_structure": "a calculated one from the Alexandria database"}, "values": {"mean_charges_e": {"Sc": 1.59, "Ir": -1.83, "Zn": -1.11}, "charges_of_unlike_sites_e": {"Sc1": 1.64, "Sc2": 1.56}, "mean_basin_volumes_Å3": {"Sc": 10.3, "Ir": 25.1, "Zn": 22.2}}, "ground_state": {"method": "r²SCAN", "program": "our DFT code", "energy_above_hull_meV_per_atom": 3, "magnetic_order": "none"}, "run_times": {"this_property": ["Our DFT code, r²SCAN single point with Bader charges (6 atoms, 864 k-points): 16 s on 4 vCPUs (AMD EPYC)."]}}